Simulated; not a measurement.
{"formula": "Na2CeSb2S6", "space_group": "C2/m", "property": "point defect", "of": {"defect": "Sb on Ce's site"}, "method": {"name": "HSE06 supercell at one k-point, with the atoms held where r²SCAN+rVV10 left them after a search in PBEsol, and corrected for its size", "program": "VASP 6.6.1, with our DFT code for the band gap and the permittivities, and pydefect 0.10.1 for the correction"}, "notes": ["Charges from +1 to −1 were calculated, in a supercell of 55 atoms whose images lie 11.4 Å apart. There, at one mean-value k-point, away from Γ, VASP relaxed eleven defect structures with PBEsol, and then, with r²SCAN+rVV10, the best at each charge that the defect held. A relaxation stops, often at its first step in the second functional, once it is predicted to gain under 4 meV more in the first or 8 meV in the second, and that gain is counted. One that runs out of steps may have up to 50 meV left. The size correction (after Kumagai and Oba) uses a static permittivity of 8 to 81 by axis.", "Only the nearest neighbours are listed, so longer bonds may be left out.", "The remaining notes are on the crystal's structure and ground state.", "r²SCAN leaves the 4f electron of trivalent Ce at the Fermi level, which can make an insulator a metal. A partly filled 4f shell has several states in r²SCAN, and a calculation can end in one that is up to 0.1 eV per atom above the lowest.", "Without spin–orbit coupling, a narrow gap in r²SCAN+rVV10 of a compound of Sb, Te, Hg or Tl can be too wide as well as too narrow."], "caution": "Some of these results are doubtful; see the notes after them.", "structure": {"cell": {"a": 6.912, "b": 11.99, "c": 6.978, "beta": 109.97}, "sites": [["Na", "4g", 0, 0.1684, 0], ["Ce", "2c", 0, 0, 0.5], ["Sb", "4h", 0, 0.3308, 0.5], ["S", "4i", 0.2452, 0, 0.2719], ["S", "8j", 0.2408, 0.17, 0.7259]], "relaxed_in": "r²SCAN+rVV10", "starting_structure": "a calculated one from the Alexandria database"}, "values": {"host_band_gap_eV": 1.47, "stable_charges": null, "transition_levels": [{"charges": "+1/-1", "above_valence_band_eV": null, "below_conduction_band_eV": null}]}, "ground_state": {"method": "r²SCAN+rVV10", "program": "our DFT code", "energy_above_hull_meV_per_atom": 65, "magnetic_order": "none"}, "notes_on_the_results": {"notes": ["VASP then ran HSE06 on four of the defect's structures and on the perfect cell, with the atoms held. Those are the states that were stable in r²SCAN or might become so, and the hybrid hasn't tested any other charge. The valence-band top is the perfect cell's highest level, moved by r²SCAN's step from its k-point to the true top, and the gap of 1.5 eV is HSE06's by our DFT code. These values leave out spin–orbit coupling, which narrows the ground state's gap by 0.10 eV.", "The study in r²SCAN has these doubts. At a charge of −1, but for the move of the conduction-band bottom to HSE06's, electrons are bound hardly more deeply than in the perfect crystal, if at all, and may lie on the host. So that charge isn't counted. Whether a charge more negative than +1 is stable isn't known, since that turns on an energy that this method can't give. The hybrid ran only on its structures, so a level beside a charge of −1 isn't settled here either.", "As the Fermi level rises through the gap, the defect's charge seems to go from +1 to −1. (+1/−1) isn't settled, and came out 0.54 eV above the valence-band top and 0.94 eV below the conduction-band bottom. It takes more than one electron at once (negative U), and there the charge 0 lies 0.14 eV higher.", "Counting from the valence-band top, the study from r²SCAN+rVV10's energies, in the same gap, has (+1/−1) at 0.39 eV. Not all of that study's levels are settled.", "At a charge of +1, it has 6 S at 2.45 to 2.61 Å, where Ce had 6 S at 2.69 to 2.76 Å. At a charge of −1, it has 6 S at 2.72 to 2.79 Å, where Ce had 6 S at 2.69 to 2.76 Å.", "Much of the conduction-band bottom lies on Ce, whose 4f levels r²SCAN+rVV10 misplaces, so the defect's levels are less sure than usual. Not every starting structure settled in the search for a distortion that traps a hole at a charge of −1, so a lower state at a charge of 0 may have been missed.", "The remaining notes are on the crystal's structure and ground state.", "Its Ce comes out tetravalent, with no moment, which is doubtful in a compound without N, O, F or Cl: in our tests Ce was trivalent in all 30 such compounds that had a gap and a measured structure, though most of their formulas ask for that. So the real crystal, if it exists, may have moments on Ce, and then a narrower gap or none, whatever the method's usual error."], "on_the_method": {"known_error": "This sort of defect wasn't checked systematically, but donors' levels deeper than 0.1 eV were 0.3 eV from measured ones on average, and anion vacancies' 0.5 eV."}}, "run_times": {"this_property": ["Our DFT code, r²SCAN single point, 2 runs (11 atoms): 11 s (36 k-points) and 69 s (160 k-points) on 4 vCPUs (Intel Xeon).", "Our DFT code, r²SCAN single point with band energies (11 atoms, 100 k-points, bands at 150 k-points): 18 s on 16 vCPUs (Intel Xeon).", "Our DFT code, r²SCAN single point with band energies, 2 runs (11 atoms): 17 s (80 k-points, bands at 4 k-points) and 19 s (100 k-points, bands at 20 k-points) on 4 vCPUs (Intel Xeon).", "Our DFT code, HSE06 single point (11 atoms, 4×4×4 k-mesh): 2.4 min on 16 vCPUs (Intel Xeon).", "Our DFT code, r²SCAN DFPT Γ-point phonons, permittivity and Born charges with their ground state (11 atoms, 160 k-points, 640-point k-mesh for the field's response in a reduced basis, 1,920-point k-mesh for the sum of the electric susceptibility): 36 min on 16 vCPUs (Intel Xeon).", "pydefect, finite-size charge corrections, 21 runs: 2 to 4 s each on 4 vCPUs, summing to 62 s.", "Its runs, timed or not, include those on the perfect crystal, and the semilocal search for the defect's structures."]}}